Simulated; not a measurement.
{"step": "TiBr2* + H* → TiBr* + HBr*", "face": "C54-TiSi₂(131)", "about": "Part of a network of reactions for the thermal atomic layer deposition of TiSi2 on itself. The slab was cut from the crystal at rev-vdW-DF2's lattice (a = 4.805, b = 8.267, c = 8.541 Å), and is 7.5 Å thick, with its lowest 50% of atoms held and Si and Ti outermost. In rev-vdW-DF2 its surface energy is 10% above that of the lowest face that was tried, (111), at chemical potentials midway between those of the film's equilibria with its two neighbouring solids. In rev-vdW-DF2's tests of this slab with Cl, CO and an adatom, a finer k-mesh than the energies' moved an energy of adsorption by up to 0.01 eV (0.8%), a wider cell (where the site was the same) by 0.008 eV (0.5%), and more held layers by 0.01 eV (0.7%), where the percentages are of those energies' mean size. By rev-vdW-DF2's static energies this ending would take up more Si even at the film's Si-poor limit, so a lone fragment here binds to a face that would probably be partly covered. The film is taken to be this form of the crystal, though it may grow in another, or be amorphous.", "method": "Plane-wave PAW DFT in our DFT code. rev-vdW-DF2 made the structures and vibrations, from starts that learned potentials proposed, and r²SCAN+rVV10, optB88-vdW and RPBE are single points on those structures. optB88-vdW is close kin to rev-vdW-DF2, so their agreement shows little, and RPBE has no dispersion, so it binds large fragments too weakly. A star marks what is adsorbed. Each fragment is alone in its cell on a clean face, where a film that grows is crowded and rough. Energies are electronic, with no zero-point energy unless they say so. The slab is Ti24Si48, with its lowest 36 atoms held, in a cell of 1.11 nm² by 22.5 Å, with a dipole correction. Its k-mesh is 2×2 shifted for structures and 3×3 shifted for energies, which are extrapolated from a Gaussian smearing of 0.2 eV. Each energy had a search for lower electronic states. rev-vdW-DF2's also tested for a magnet, and the other methods have spin only where it found one. Wavenumbers are with the slab held still, so by the reduced mass the stretch of a bond to one of its atoms is too low, by up to about half where that atom is much the lighter. Reactants and products are each at their lowest found, and apart, from runs that aren't among those timed here. Atoms count as bonded within 1.22 times the sum of their covalent radii plus 0.1 Å, and hollows of different stacking aren't told apart.", "search": "The learned potential PET-MAD began 36 scans and 80 guesses with the bonds half made, and refined the lowest. DFT tried 1 of the lowest paths, and a lower one may exist. Moves between sites and conformers are taken to be faster than the step. One calculator jumped between all these structures, which is the likely cause of any warning on its trajectory's energy.", "known_errors": ["Against 15 barriers of small molecules on Ru, Rh, Ir and NiAl, derived from measurements (three are those of functionals that match molecular beams, one of them RPBE), the mean absolute error was 0.41 eV (46% of the mean size) in rev-vdW-DF2, 0.50 (55%) in r²SCAN+rVV10, 0.35 (39%) in optB88-vdW and 0.16 (18%) in RPBE. On average rev-vdW-DF2 put the 7 from the gas 0.56 eV (77%) too low, the 5 splittings on the surface 0.29 eV (31%) too low and the 3 recombinations 0.28 eV (22%) too high. In rev-vdW-DF2, 29 differences between them of over 0.2 eV (0.87 on average) were 58% off, and 86% had the right sign. So rev-vdW-DF2 missed our pass mark (0.2 eV and 25%, with differences under 50% off and 85% right in sign). RPBE met it. Trends between faces are barely tested. No measured case had a halogen, a precursor or a large ligand, or was on Mo or a silicide.", "In all 26 whole reactions that were checked against tabulated enthalpies (of metal halides, carbonyls and RuO₄), all four methods put the way from the gaseous precursor to the film too far uphill, by a mean 1.6 to 1.9 eV a molecule (47% to 57% of the mean size). Their spread doesn't show this error, and how it's shared among the steps is unknown.", "A random 162 steps were searched again on PET-MAD alone, about three times as hard and from another seed. In rev-vdW-DF2 its top was over 0.1 eV lower (about 14% of a typical barrier) in 24, and that much higher in 11. Only 10 of the lower ones were converged saddles that lead to the products, and those were at most 0.5 eV lower.", "As a test of the program alone, VASP made r²SCAN+rVV10 single points on the same structures for 1099 steps of smaller fragments without spin. Its barriers differed from our DFT code's by a mean 0.004 eV (0.6% of their mean size), and by at most 0.03."], "outcome": "On the lowest proposed path DFT found no saddle, and its products relaxed straight back to the reactants. The path may rise further, so the barrier is a lower bound for it. The top is no stationary point: DFT relaxed it with its reacting coordinates held where PET-MAD's path was highest, and with springs on any other bond within the adsorbate that was about to part.", "top_above_the_reactants_eV": {"r²SCAN+rVV10": 2.75, "optB88-vdW": 2.75, "RPBE": 2.52}, "reaction_energy_eV": {"rev-vdW-DF2": 2.42, "r²SCAN+rVV10": 2.52, "optB88-vdW": 2.45, "RPBE": 2.28, "range": "0.24 eV, 10% of their mean size (0.10 eV without RPBE)", "signs": "agree"}, "rates": {"about": "By transition-state theory, at kT/h over the highest in free energy of the top and the two sides, with no tunnelling, diffusion or count of equivalent paths. Where two fragments meet, a constant is per site, and is to be multiplied by both coverages. The adsorbate's atoms vibrate harmonically on a rigid slab, with imaginary modes and those under 50 cm⁻¹ raised to that, which understates the entropy of what is loosely bound.", "°C": [200, 300, 400], "forward": {"rev-vdW-DF2_zero_point_change_to_the_top_eV": -0.06, "rev-vdW-DF2_prefactor_over_the_top_at_300_°C_per_s": "4.6e+13", "log10_rate_constant_per_s": {"rev-vdW-DF2": [-14.9, -9.8, -6.3], "r²SCAN+rVV10": [-15.1, -10.0, -6.4], "optB88-vdW": [-15.1, -10.0, -6.4], "RPBE": [-12.6, -8.0, -4.7], "range": [2.5, 2.0, 1.7], "range_without_RPBE": [0.2, 0.2, 0.1]}}, "backward": {"rev-vdW-DF2_zero_point_change_to_the_top_eV": -0.06, "rev-vdW-DF2_prefactor_over_the_top_at_300_°C_per_s": "3.8e+12", "log10_rate_constant_per_s": {"rev-vdW-DF2": [9.8, 10.3, 10.7], "r²SCAN+rVV10": [10.8, 11.1, 11.3], "optB88-vdW": [10.0, 10.5, 10.8], "RPBE": [10.7, 11.0, 11.3], "range": [1.0, 0.8, 0.6], "range_without_RPBE": [1.0, 0.8, 0.6]}}}, "in_rev-vdW-DF2": {"apart": {"TiBr2*": "Ti to 3 Si and 2 Ti; Br to 1 Ti (×2)", "H*": "H to 2 Ti", "TiBr*": "Ti to 4 Si and 2 Ti; Br to 1 Ti", "HBr*": "Br to 1 Ti"}, "along_the_path": {"before": {"eV_against_the_top_on_the_structures_mesh": -2.41, "parting_Ti1–Br3_Å": 2.49, "forming_Br3–H4_Å": 2.74, "bonded": "Ti to 3 Si and 2 Ti; Br to 1 Ti (×2); H to 1 Si and 1 Ti"}, "top": {"eV_against_the_top_on_the_structures_mesh": 0.0, "parting_Ti1–Br3_Å": 4.45, "forming_Br3–H4_Å": 1.5, "bonded": "Ti to 3 Si and 2 Ti; Br to 1 Ti (×2)"}}, "at_the_top": {"bonds_to_the_slab_Å": {"Ti1–Si(s)": [2.47, 2.5, 2.69], "Ti1–Ti(s)": [2.81, 3.05], "Br2–Ti(s)": [2.63], "Br3–Ti(s)": [3.06]}, "own_bonds_Å": {"Ti1–Br2": 2.51, "Br3–H4": 1.5}, "bader_charge_e": 0.21, "bader_charges_e": {"Ti1": 1.07, "Br2": -0.63, "Br3": -0.32, "H4": 0.09}, "work_function_eV": {"clean": 4.38, "with_it": 4.41}, "d_band_centre_of_the_bonded_atoms_when_clean_eV": 0.95, "moment_of_the_cell_μB": 1.35, "largest_move_of_a_slab_atom_Å": 0.14, "wavenumbers_cm-1": "92i 55i 19i 39 71 112 133 174 201 236 268 1597", "structure_Å": "Ti1 0.00 0.00 1.42; Br2 2.08 0.66 2.66; Br3 -2.65 -3.35 2.66; H4 -3.31 -2.50 1.61; Si(s) 0.82 -1.17 -0.63; Si(s) -1.96 0.12 -0.42; Si(s) -0.28 2.04 0.04; Ti(s) 2.31 0.85 0.05; Ti(s) -1.37 -2.35 0.06"}}, "run_times": ["a search for a fragment's poses with the learned potential PET-MAD (75 atoms): 332 s on 16 vCPUs (Intel Xeon).", "a search for a step's saddles with the learned potential PET-MAD (76 atoms): 1,594 s on 16 vCPUs (AMD EPYC).", "rev-vdW-DF2 search for a saddle and its ends in our DFT code, with the learned potential PET-MAD choosing the steps (76 atoms): 695 s on 16 vCPUs (AMD EPYC).", "rev-vdW-DF2 relaxation of a slab in our DFT code (72 atoms): 31 s on 16 vCPUs (AMD EPYC).", "rev-vdW-DF2 single point on a slab in our DFT code, with a search for lower electronic states, 3 runs (72 to 76 atoms): 17 to 305 s each on 16 vCPUs (AMD EPYC, Intel Xeon).", "r²SCAN+rVV10 single point on a slab in our DFT code, with a search for lower electronic states, 2 runs (72 to 76 atoms): 97 to 544 s each on 16 vCPUs (AMD EPYC, Intel Xeon).", "optB88-vdW single point on a slab in our DFT code, with a search for lower electronic states, 2 runs (72 to 76 atoms): 41 to 142 s each on 16 vCPUs (AMD EPYC).", "RPBE single point on a slab in our DFT code, with a search for lower electronic states, 2 runs (72 to 76 atoms): 38 to 338 s each on 16 vCPUs (Intel Xeon).", "rev-vdW-DF2 force constants of an adsorbate by finite differences in our DFT code (76 atoms): 344 s on 16 vCPUs (AMD EPYC)."]}